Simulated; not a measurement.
{"formula": "NiTa2O6", "space_group": "P4_2/mnm", "property": "the electronic and static permittivities, Born charges and optical vibrations at Γ", "method": {"name": "the dielectric response, starting from the crystal as relaxed in BLYP", "program": "our DFT code", "run_in": "BLYP", "as_run": ["Our DFT code calculated the response to a field and the vibrations at Γ by perturbation theory in BLYP, for the relaxed crystal, in its magnetic order and averaged over that order's domains."], "by_quantity": ["birefringence: BLYP, of the electrons alone, at long wavelengths; in size", "refractive index: BLYP, of the electrons alone, at long wavelengths"], "in_general": "Perturbation theory gives the electronic permittivity and, except in most magnets, the Born charges. Where it can't take the ground state's functional, another stands in. Harmonic vibrations give the ions' part. Against measurements, r²SCAN's electronic permittivity was typically 5% off (HSE06's 2%), at worst 31% high or 66% low, and the top frequency 3%. Across 120 crystals, r²SCAN's static permittivity was typically 4% off below 20, and 21% above. Our DFT code gives the electrons' response and force constants. A repeat uses VASP. Our own scripts take slopes where runs give only forces or Berry phases, impose symmetry and sum rules, find the modes, and apply Gonze and Lee's formulas."}, "notes": ["Our DFT code calculated the response to a field and the vibrations at Γ by perturbation theory in BLYP, for the relaxed crystal, in its magnetic order and averaged over that order's domains."], "values": {"electronic_permittivity": 6.48, "static_permittivity": 36.1, "refractive_index": 2.546, "birefringence": 0.081, "lowest_optical_vibration_at_Γ_in_cm⁻¹": 22, "highest_vibration_at_Γ_without_the_longitudinal_shift_in_cm⁻¹": 824, "highest_vibration_at_Γ_with_the_longitudinal_shift_in_cm⁻¹": 824}, "structure": {"cell": {"a": 4.826, "c": 9.211}, "sites": [["Ni", "2a", 0, 0, 0], ["Ta", "4e", 0, 0, 0.3306], ["O", "4f", 0.3114, 0.3114, 0], ["O", "8j", 0.2966, 0.2966, 0.3246]], "relaxed_in": "BLYP", "starting_structure": "a measured one from the Crystallography Open Database"}, "notes_on_the_results": {"notes": ["Electronic permittivity ε∞, with the ions held: 6.35 in the plane of a and b and 6.76 along c, with a mean of 6.48. Well below the gap and above the vibrations, the mean gives a refractive index of 2.546, and the birefringence is 0.081, with the higher index for a field along c.", "Born charges in e, as means over directions: Ni +2.18 (principal values +1.71, +2.29 and +2.53), Ta +7.52 (principal values +6.13, +8.14 and +8.28), O1 −2.75 (principal values −4.08, −2.98 and −1.18), O2 −2.93 (principal values −5.27, −2.29 and −1.23).", "Static permittivity, with the ions free and the cell held: 33.0 in the plane of a and b and 42.3 along c, with a mean of 36.1. Of the 29.7 that the ions add to the mean, 11.2 comes from the vibration at 245 cm⁻¹ (kinetic energy 79% O and 11% Ta), 7.31 from that at 234 cm⁻¹ (70% O, 17% Ni and 13% Ta) and 6.77 from that at 206 cm⁻¹ (49% Ta, 29% Ni and 22% O). The lowest vibration that adds 0.1 or more is at 169 cm⁻¹ (77% Ni and 18% Ta), and adds 0.71. The polar vibrations' mean frequency, weighted by what each adds and taken over inverse squares, is 237 cm⁻¹.", "Optical vibrations at Γ, without the longitudinal shift, run from 22 to 824 cm⁻¹, and number 51. The lowest one's kinetic energy is 99% Ta, and the highest one's 98% O. With the field that a long polar wave brings, the polar vibrations reach 811 cm⁻¹ at most, so the highest frequency is still the 824 of one that isn't polar."]}, "run_times": {"this_calculation": ["Our DFT code, BLYP DFPT Γ-point phonons, permittivity and Born charges with their ground state (36 atoms, 32 k-points, 160-point k-mesh for the field's response in a reduced basis, spin-polarised): 49 min on 16 vCPUs (AMD EPYC)."]}}